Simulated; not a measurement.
{"formula": "Gd3InS6", "space_group": "Pnnm", "property": "magnetic ground state among collinear orders", "method": {"name": "r²SCAN", "program": "dft", "known_error": "On compounds whose moments are Gd's in our tests, it told rightly whether a magnet has a net moment or is an antiferromagnet in 74 of 88, and gave a net moment to 14 of the 68 antiferromagnets. Its competing phases and elements may have used any of our builds. Put on one zero, their energies agreed within 0.13 meV per atom in nine of ten, but about one magnetic run in fifty ended in another state."}, "notes": ["The moments are spins alone, and a site's is that within a sphere whose radius is about 0.4 of its atom's shortest bond.", "A label such as Gd3 counts that element's sites, in the structure's order.", "The gap in r²SCAN is typically 20 to 30% too narrow, by our tests."], "caution": "Some of these results are doubtful; see the notes after them.", "values": {"magnetic_order": "antiferromagnetic", "kind_of_order_is_decided_in_this_method": true, "net_moment_μB_per_formula_unit": 0.0, "site_moments_μB": {"Gd3": [6.99, -6.99], "Gd2": [6.97, -6.97], "Gd1": [6.98, -6.98], "S2": [0.04, -0.04]}, "list_of_orders": [{"order": "the ground state's order (spins opposed in all of the Gd2–Gd3 pairs at 3.79 Å, all of the Gd1–Gd3 pairs at 4.03 Å, none of the Gd2–Gd3 pairs at 4.37 Å, all at 5.43 Å, all of the Gd1–Gd3 pairs at 5.59 Å and all of the Gd1–Gd2 pairs at 5.77 Å)", "energy_meV_per_magnetic_atom": -2.3}, {"order": "spins opposed in none of the Gd2–Gd3 pairs at 3.79 Å, all of the Gd1–Gd3 pairs at 4.03 Å, all of the Gd2–Gd3 pairs at 4.37 Å, none at 5.43 Å, all of the Gd1–Gd3 pairs at 5.59 Å and all of the Gd1–Gd2 pairs at 5.77 Å", "energy_meV_per_magnetic_atom": -1.8}, {"order": "spins opposed in all of the Gd2–Gd3 pairs at 3.79 Å, all of the Gd1–Gd3 pairs at 4.03 Å, all of the Gd2–Gd3 pairs at 4.37 Å, all at 5.43 Å, all of the Gd1–Gd3 pairs at 5.59 Å and all of the Gd1–Gd2 pairs at 5.77 Å", "energy_meV_per_magnetic_atom": -1.8}, {"order": "parallel spins", "energy_meV_per_magnetic_atom": 0}]}, "structure": {"cell": {"a": 13.612, "b": 16.549, "c": 3.884}, "sites": [["Gd", "4g", 0.2481, 0.1067, 0], ["Gd", "4g", 0.311, 0.8541, 0], ["Gd", "4g", 0.4602, 0.2763, 0], ["In", "2a", 0, 0, 0], ["In", "2c", 0, 0.5, 0], ["S", "4g", 0.1114, 0.2536, 0], ["S", "4g", 0.1122, 0.8837, 0], ["S", "4g", 0.1822, 0.7129, 0], ["S", "4g", 0.1909, 0.4797, 0], ["S", "4g", 0.4048, 0.585, 0], ["S", "4g", 0.4799, 0.1041, 0]], "relaxed_in": "r²SCAN", "starting_structure": "a calculated one from the Materials Project"}, "ground_state": {"method": "r²SCAN", "program": "dft", "energy_above_hull_meV_per_atom": 0}, "notes_on_the_results": {"notes": ["By their coarse meshes of k-points, the list's energies can be several meV off.", "The crystal's relaxation began in space group P2_12_12 with 40 atoms in the primitive cell, and ended within 0.03 Å of the higher symmetry of space group Pnnm.", "Spins are opposed in all of the Gd2–Gd3 pairs at 3.79 Å and in none of the Gd1–Gd1 pairs at 3.88 Å. The pairs that S bridges at over 140° are Gd–S–Gd at 5.43 to 5.77 Å (148 to 164°), all opposed; and Gd–S–Gd at 6.04 Å (166°), all parallel.", "This is the lowest state found from 59 collinear starts. The list's distances and energies, per Gd, are from rougher runs with fewer k-points, on the structure relaxed from parallel spins. With the two compared states relaxed and with the full k-points, this state lies 2.3 meV per Gd below parallel spins. The list leaves out further states, from −1.6 up."]}}